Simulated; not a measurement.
{"formula": "Ir2ZnIn", "space_group": "Fm-3m", "property": "Mössbauer parameters", "of": {"nucleus": "193Ir"}, "method": {"name": "r²SCAN", "program": "dft", "known_error": "In our tests its isomer shifts missed 7 measured ones by 0.12 mm/s on average, of a range of 2.5, but none was in an alloy."}, "notes": ["The parameters are for atoms at rest. They are calculated with harder PAW data than usual. Velocities are for the γ ray of 73 keV.", "The isomer shift is against Ir metal, from the density at the nucleus by a straight line that is fitted to the measured shifts of 7 sites. So few sites make the known error itself unsure, and five of them are complex ions, which we calculated in salts of our own choice.", "The values leave out spin–orbit coupling."], "values": {"sites": {"Ir": {"isomer_shift_mm_per_s": -1.54, "quadrupole_splitting_mm_per_s": 0}}}, "structure": {"cell": {"a": 6.24}, "sites": [["Ir", "8c", 0.25, 0.25, 0.25], ["Zn", "4a", 0, 0, 0], ["In", "4b", 0.5, 0.5, 0.5]], "relaxed_in": "r²SCAN", "starting_structure": "a calculated one from the Alexandria database"}, "ground_state": {"method": "r²SCAN", "program": "dft", "energy_above_hull_meV_per_atom": 64, "magnetic_order": "none"}, "notes_on_the_results": {"notes": ["By Löwdin's projections, Ir's d orbitals hold 8.34 electrons. These counts move charge from anions to cations, so they compare only between sites with like neighbours, and to about 0.03 electron."]}, "run_times": {"this_property": ["r²SCAN single point with electric field gradients, 2 runs (4 atoms, 800 eV cutoff): 25 s (19×19×19 k-mesh) and 45 s (25×25×25 k-mesh) on 4 vCPUs (AMD EPYC).", "r²SCAN single point (4 atoms, 15×15×15 k-mesh): 6 s on 4 vCPUs (AMD EPYC).", "Together these used 5.1 vCPU-minutes."]}}